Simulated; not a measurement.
{"formula": "Cu2GeO3", "space_group": "Imm2", "property": "orbital make-up of the electronic states", "method": {"name": "r²SCAN, with Löwdin's projections of the states", "program": "our DFT code", "known_error": "In our tests on 61 crystals, our DFT code and VASP agreed within 0.05 eV on a centre and 1 point on a share nine times in ten, but another choice of orbitals often changes a share by 10 to 60% of itself, and typically moves a centre by 0.1 eV, or by 0.3 for an early metal's d and 0.7 for a metal's p."}, "notes": ["Our DFT code projects the states on free atoms' orbitals, made orthogonal by Löwdin's method, and our own script averages over energy, so counts and shares are approximate.", "A shell's centre is the mean energy of the middle 80% of its filled states, over all its element's atoms, and its marks are the means around their 10% and 90% points. Its count includes its share of the bonds, so a formally empty shell has one too.", "What a shell has below the lowest energy that is counted, as in the 2s bands of N, O and F, is left out, so its count can be short.", "Energies are from the Fermi level, and states are counted down to −12 eV, or −17 for Ge 4s. A shell may have gaps between its marks, so its centre is a mean and needn't be a level. Weight in a distant band can pull a mark far out, and the centre too.", "Densities of states are of both spins, and are converged to about 5%, except beside narrow peaks and in dips. Those at the Fermi level are averaged over about 0.1 eV, so beside a steep edge they take in its tail.", "The rest of the states lies in shells that aren't named, such as most elements' outer s, or in no orbital, as between the atoms. Most metals' empty p shells aren't projected on, so their neighbours' counts and shares take in part of that weight.", "The remaining notes are on the crystal's structure and ground state.", "r²SCAN binds monovalent Cu in oxides too weakly against divalent Cu and the metal, by about 0.1 eV for each Cu atom in our test against measurement. So it makes Cu₂O unstable against CuO and Cu, though the real one is stable.", "r²SCAN puts Cu's and Ag's filled d levels too high, so such a compound's gap is typically 0.8 to 1.5 eV too narrow, and can close."], "caution": "Some of these results are doubtful; see the notes after them.", "values": {"filled_shells": {"Cu 3d": {"electrons_per_atom": 9.7, "centre_eV": -1.5, "lower_mark_eV": -3.3, "upper_mark_eV": -0.5}, "Ge 4s": {"electrons_per_atom": 0.6, "centre_eV": -10.1, "lower_mark_eV": -11.0, "upper_mark_eV": -6.1}, "Ge 4p": {"electrons_per_atom": 1.0, "centre_eV": -7.08, "lower_mark_eV": -8.3, "upper_mark_eV": -3.6}, "O 2p": {"electrons_per_atom": 5.1, "centre_eV": -5.69, "lower_mark_eV": -8.4, "upper_mark_eV": -2.9}}, "states_at_the_fermi_level_per_eV_per_atom": 0.017, "mean_states_per_eV_per_atom_in_ranges_from_the_fermi_level": {"−1.5 to 0 eV": 1.24, "−0.3 to 0 eV": null, "0 to 0.3 eV": 0.008, "0 to 1.5 eV": 0.043}, "shares_at_the_fermi_level_percent": {"Cu 3d": 68, "O 2p": 29, "the rest": 2}, "states_at_the_fermi_level_per_eV_per_atom_of_its_element": {"Cu 3d": 0.035, "Ge 4s": 0.0, "Ge 4p": 0.0, "O 2p": 0.01}}, "structure": {"cell": {"a": 2.997, "b": 10.918, "c": 4.344}, "sites": [["Cu", "4d", 0, 0.28, 0], ["Ge", "2a", 0, 0, 0.032], ["O", "2b", 0, 0.5, 0.3044], ["O", "4d", 0, 0.1342, 0.254]], "relaxed_in": "r²SCAN", "starting_structure": "a calculated one from the Open Quantum Materials Database"}, "ground_state": {"method": "r²SCAN", "program": "our DFT code", "energy_above_hull_meV_per_atom": 200, "magnetic_order": "none"}, "notes_on_the_results": {"notes": ["No mean is given from −0.3 to 0 eV, since so many states lie near the range's far end that the table's steps of 0.05 eV, with a slight error in the Fermi level, could change it by over a tenth.", "Averaged over about 0.1 eV, the curve that gives the ranges' means has 0.064 at its own Fermi level, so the figures at the Fermi level depend much on how the states are smeared and sampled.", "Within 1.5 eV of the Fermi level the density of states, per eV and atom and averaged over about 0.1 eV, is highest (2.05) at −1.25 eV. It stays above half of that from −2.43 to −0.78 eV, which reaches beyond those 1.5 eV. Within 1.5 eV of the Fermi level it is lowest (0.009) at +0.15 eV.", "The remaining notes are on the crystal's structure and ground state.", "Another structure of this formula, one built by analogy in space group P2_12_12_1, lies 30 meV per atom below the crystal."]}, "run_times": {"this_property": ["Our DFT code, r²SCAN single point with density of states (6 atoms, 12×12×12 k-mesh, 23×23×23 k-mesh for the density of states): 32 s on 16 vCPUs (AMD EPYC)."]}}